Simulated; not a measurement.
{"formula": "RbKCuF4", "space_group": "Cmcm", "property": "magnetic ordering temperature, exchange couplings and magnons", "method": {"name": "r²SCAN+U (U = 3 eV on Cu) fit to collinear orders' energies, with a classical Monte Carlo", "program": "The DFT code and UppASD 6.0.2", "known_error": "Our tests had too few crystals with such spins to give its error."}, "notes": ["The couplings are from the energies of collinear orders, with the relaxed crystal held. 16 runs were made, in cells of up to 28 atoms. The k-meshes have 24 to 48 points.", "The Curie–Weiss temperature is much rougher than an ordering temperature, and can have the wrong sign where couplings compete.", "With the same couplings, quantum spins S would have mean-field and Curie–Weiss temperatures (S + 1)/S times as large as these classical ones.", "With a U the couplings and magnons may still be too strong. Classical spins order too low, which can hide that in the temperature.", "The remaining notes are on the crystal's structure and ground state.", "In our tests on five chlorides and bromides, the gap in r²SCAN with a U was up to 1.5 eV too narrow. We have tested no fluoride, whose gap may be several eV too narrow.", "r²SCAN+U can choose the wrong magnetic order, or give one to a crystal that really has none."], "caution": "Some of these results are doubtful; see the notes after them.", "structure": {"cell": {"a": 5.905, "b": 12.952, "c": 5.907}, "sites": [["Rb", "4c", 0, 0.104, 0.25], ["K", "4c", 0, 0.3867, 0.25], ["Cu", "4c", 0, 0.7474, 0.25], ["F", "4c", 0, 0.5994, 0.25], ["F", "4c", 0, 0.894, 0.25], ["F", "8d", 0.25, 0.25, 0]], "relaxed_in": "r²SCAN+U (U = 3 eV on Cu)", "starting_structure": "a calculated one from the Alexandria database"}, "values": {"neel_temperature_K": null}, "ground_state": {"method": "r²SCAN+U", "program": "dft", "energy_above_hull_meV_per_atom": 16, "magnetic_order": "antiferromagnetic"}, "notes_on_the_results": {"notes": ["Without a U, this fit gave KCuF₃ five times its measured temperature, so with spins on Cu none of the figures below is given as a value.", "They are fitted to E = −Σ J e·e over pairs of unit vectors, so a positive J favours parallel spins. There are 7 couplings, out to 8.4 Å, which take in those of longer bonds. Of the couplings, 4 are too small to tell from none, and taken as none. The fit misses the energies by 0.03 meV per spin, where those energies span 4.7 meV per spin. The spins are Cu 1.0 μB, by the orders' net moments.", "The chief couplings in meV, each with the first atom's number of such neighbours and how their spins lie: Cu–Cu −1.18 (4 at 4.18 Å, opposed), −0.28 (2 at 5.91 Å, parallel), −0.27 (2 at 5.91 Å, parallel).", "All of one atom's couplings add up to: Cu +3.62 meV. In such a sum each counts as positive where it favours this order. In the model, parallel spins lie 4.7 meV per spin above this order, with the structure held.", "In the model this order is stable against every small turn, so no spiral, canting or other order lies lower.", "In a classical Monte Carlo (UppASD) it orders at 4.6 K, against 14 K in mean field. In one direction its order has next to no stiffness, since its layers or chains are hardly coupled or since couplings cancel, and a lone layer or chain of such spins never quite orders. So the Monte Carlo's figure is only an estimate: the temperature at which the order spreads across the finite sample that was simulated, or across one of its layers. Whether and where the real crystal orders would depend on its anisotropy and on quantum fluctuations, which are left out. The Curie–Weiss temperature is −22 K for these classical spins.", "Magnons, by UppASD's linear spin-wave theory without anisotropy: their band is 7.3 meV wide, and long waves travel at 3.1 km/s in the fastest direction. The long waves' speed in the slowest direction couldn't be settled."]}, "run_times": {"this_property": ["r²SCAN+U single point, 8 runs (spin-polarised): from 16 s (14 atoms, 48 k-points) to 56 s (28 atoms, 24 k-points) on 4 vCPUs (Intel Xeon), summing to 4.7 min.", "r²SCAN+U single point, 8 runs (28 atoms, 24 k-points, spin-polarised): 9 to 17 s each on 16 vCPUs, summing to 1.8 min.", "UppASD, classical Heisenberg Monte Carlo temperature scan with the model's ground state and spin waves (2 spins and 8 couplings per cell, supercells of some thousands of spins): 35 s on 16 vCPUs (Intel Xeon).", "Together these used 57 vCPU-minutes."]}}